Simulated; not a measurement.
{"formula": "Ca2Pt3ZnAl4", "space_group": "P-4m2", "property": "plasma frequency and Fermi velocity", "method": {"name": "r²SCAN", "program": "The DFT code and BoltzTraP2 26.3.1", "known_error": "In our tests on 28 metals, its plasma frequencies missed the measured ones by 13% in the median and were mostly too high, most of all in the magnets Fe and FeSn, at 1.7 and 2.6 times the measured."}, "notes": ["BoltzTraP2 interpolated the bands from 702 irreducible k-points. The sums over the Fermi surface are at 300 K, without spin–orbit coupling. The plasma frequency is Drude's, unscreened. All electrons are taken to have one mean free path λ, which isn't calculated. Correlations that make electrons heavier are left out."], "structure": {"cell": {"a": 4.2, "c": 10.621}, "sites": [["Ca", "2g", 0, 0.5, 0.2496], ["Pt", "1a", 0, 0, 0], ["Pt", "2g", 0, 0.5, 0.6324], ["Zn", "1b", 0.5, 0.5, 0], ["Al", "1c", 0.5, 0.5, 0.5], ["Al", "1d", 0, 0, 0.5], ["Al", "2g", 0, 0.5, 0.8674]], "relaxed_in": "r²SCAN", "starting_structure": "a calculated one from the Alexandria database"}, "values": {"plasma_frequency_eV": 5.06, "rms_fermi_velocity_1e5_m_per_s": 6.14, "resistivity_times_mean_free_path_1e-16_ohm_m2": 12.4, "lowest_plasma_frequency_eV": 3.44, "highest_plasma_frequency_eV": 5.7, "resistivity_times_mean_free_path_along_best_axis_1e-16_ohm_m2": 9.71, "resistivity_times_mean_free_path_along_worst_axis_1e-16_ohm_m2": 27.9}, "ground_state": {"method": "r²SCAN", "program": "dft", "energy_above_hull_meV_per_atom": 34, "magnetic_order": "none"}, "notes_on_the_results": {"notes": ["The plasma frequency is 5.70 eV in the ab plane and 3.44 along c, with a root mean square of 5.06. On their own k-mesh, these sums have 0.49 states per eV and atom at the Fermi level.", "The resistivity times λ is 9.71 × 10⁻¹⁶ Ω m² in the ab plane and 27.9 along c, with a harmonic mean of 12.4."]}, "run_times": {"this_property": ["r²SCAN single point with band energies (10 atoms, 256 k-points, bands at 50 k-points): 23 s on 4 vCPUs (AMD EPYC).", "r²SCAN single point with band energies, 6 runs (10 atoms, 256 k-points): from 13 s (bands at 126 k-points) to 23 s (bands at 702 k-points) on 16 vCPUs (AMD EPYC), summing to 1.9 min.", "BoltzTraP2, band interpolation and Boltzmann transport, 4 runs (10 atoms): from 8 s (8 bands, 50 irreducible k-points) to 16 s (9 bands, 702 irreducible k-points) on 4 vCPUs (AMD EPYC), summing to 45 s.", "Together these used 34 vCPU-minutes."]}}